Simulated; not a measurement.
{"formula": "AlN", "crystal": "AlN", "space_group": "P6_3mc", "property": "how much a point defect lowers the lattice thermal conductivity", "of": {"defect": "P on Al's site", "site": "2b (0.3333, 0.6667, 0.0017)", "charge": -2, "unpaired_electrons": 0, "guest's_distance_from_that_site_in_r²SCAN_Å": 0.59, "masses_amu": {"P": 31.0, "Al": 27.0}, "1e20_per_cm3_as_percent_of_the_atoms": 0.1}, "series": ["Defects on Al's site in AlN, at a charge of −2, as scatterers of heat", "P on Al's site in AlN, at each charge, as a scatterer of heat", "P on Al's site in different crystals, at a charge of −2, as a scatterer of heat"], "method": {"programs": "VASP 6.6.1 for the forces, phono3py 4.13 for three-phonon scattering and the Boltzmann equation, FourPhonon 1.3 for four-phonon scattering, and our own scripts for the sum over the three lowest branches, isotope scattering (by Tamura's formula), relaxations, force constants and T-matrix", "steps": ["The defect's spin and starting structure were taken from a separate search of ours in VASP, among several structures. By that search's energies in r²SCAN, set against HSE06's band edges, this is its stable charge for Fermi levels from 4.77 to 5.6 eV above the valence-band top, in a gap of 5.6 eV.", "It was relaxed in r²SCAN in supercells of 72 and 192 sites, and from r²SCAN's structure in HSE06 and in PBEsol in 72, each at that method's own lattice constants, in a uniform background charge. Since one k-point can distort a defect in the small supercell, r²SCAN relaxed it there with 3 symmetric ones, and the force that one alone then leaves was taken out of the other two methods' relaxations. Its distances and stretching constants are given for the large supercell in r²SCAN, and for the small one in the other two.", "In each of those, force constants were calculated for the guest and its first neighbours, and for any far-moved or spin-bearing atoms and their neighbours, by moves of ±0.02 Å, with symmetry used for equivalent atoms. In r²SCAN's small supercell that was done for the nearest 19 atoms, out to about the second neighbours, and every method takes the outer ones' part from there. HSE06 and PBEsol take the change from the small supercell to the large one from r²SCAN. Further out, to about 9 Å, the change in the force constants comes from the defect's strain and the pure crystal's third-order constants.", "Each phonon's rate of scattering is the T-matrix's, which holds to all orders for one defect in an endless crystal (after Mingo and others, 2010). It's averaged over the defect's orientations, multiplied by the concentration, and added to the phonon's other rates. A rate that is given for a frequency is a weighted mean over the phonons within about 12% of it, each scaled to it as the fourth power (or within about 20% and as the square, for the pure crystal's). So near a sharp resonance it can be far from the rate at that very frequency. Mass and bonds interfere, so their separate parts don't add up to the whole. A resonance here is a frequency at which one scattering channel's phase shift rises through an odd multiple of π/2, where that channel scatters as strongly as it can. It may be sharp or very broad, and is counted only if the shift goes on by at least 0.1π before it falls back. The shifts are found with the crystal's spectrum smoothed over about 0.2% of its highest frequency, so a resonance that needs a sharper feature of that spectrum, such as a flat band's edge, isn't counted. In 200 tests on coarser grids of frequencies and wavevectors, 96% gave the same result within 3%. In the others the lowest resonance moved by up to 60%, or was found on only one grid.", "The pure crystal was relaxed in each method, at 0 K and with no thermal expansion. HSE06's was relaxed in r²SCAN with the hybrid's change in the forces and stress added, as found in a supercell of 72 atoms.", "Its harmonic force constants come from moving each atom by ±0.02 Å, in r²SCAN in a supercell of 192 atoms. HSE06's and PBEsol's are those, plus the method's own difference from r²SCAN in 72 atoms. Each supercell has one k-point, away from Γ, and a cutoff of 420 eV. The dipoles' long-range part has VASP's Born charges in PBEsol, and the electronic permittivity in r²SCAN from our DFT code. It's multiplied by 1.01 in HSE06 and 0.92 in PBEsol, as fitted to their distant force constants.", "Its third- and fourth-order constants were fitted to the forces in small, randomly shaken supercells, in r²SCAN and in PBEsol. HSE06 has no fit of its own. It takes r²SCAN's, with the third order multiplied by 0.99, the ratio of the two methods' cubic forces in one shaken supercell.", "The conductivity is the lattice's alone, with three-phonon, four-phonon and natural isotope scattering, and is a mean over directions unless one is named. Relaxation times were summed over a mesh of 10,625 wavevectors, except in the three lowest branches, which our own script summed over 6,000 distinct ones that crowd towards Γ. There the three- and four-phonon rates are interpolated, with the three-phonon ones near Γ calculated on meshes two and four times as fine. For longer waves than were calculated, both are taken to fall as the square of the frequency. What the full solution of the Boltzmann equation adds to the relaxation times' result was taken from a mesh of 2,025 wavevectors, and the tunnelling between branches was added."], "known_error": "This method missed our pass mark against measurements at 300 K. For 11 impurities that give few free carriers, r²SCAN's added thermal resistivity is typically off by a factor of 1.6, either way, where the mark was 1.5. The worst three are off by 2.5 to 3, and the conductivity itself typically by 22%. Of 21 pairs of their samples that differ clearly, 15 are in the right order. A twelfth impurity gave no result. It's much worse for dopants that give free carriers. For five in Si, 3C-SiC and GaN, the measured added resistivity is typically four times r²SCAN's, and can be far more, probably because the carriers' own scattering is left out. So these values aren't those of a crystal with that many free carriers. The change in the force constants is cut off beyond the nearest atoms, in every method alike. Against r²SCAN's own forces for a frozen sound wave, on ten dopants, that put the bonds' part of the scattering off by about 10% in the middle of the acoustic band, and by a typical factor of 1.5 (2.7 at worst) at the lowest frequencies tested, either way. Against published calculations of 12 defects, r²SCAN's added resistivity is within 40% for nine. For three shallow dopants it's about two to four times smaller than theirs, which we haven't explained."}, "results": {"r²SCAN": {"mean_conductivity_at_300_K_without_free_carriers_W_per_m_K": {"pure": 339, "1e17 per cm³": 337, "1e18 per cm³": 320, "1e19 per cm³": 236, "1e20 per cm³": 92.5, "1e21 per cm³": 25.1}, "defects_per_cm3_that_lower_it_by": {"a tenth": 2e+18, "half": 2.8e+19}, "with_1e20_defects_per_cm3": {"fall_at_300_K_percent": 73, "added_thermal_resistivity_at_300_K_m_K_per_kW": 7.9, "conductivity_at_300_K_with_part_of_the_scattering_W_per_m_K": {"the change of mass alone": 333, "the change of the bonds alone": 93.5}, "other_conductivities_W_per_m_K": {"across c, at 300 K": {"pure": 347, "with_defects": 89.8}, "along c, at 300 K": {"pure": 324, "with_defects": 97.8}, "at 200 K": {"pure": 724, "with_defects": 118}, "at 400 K": {"pure": 219, "with_defects": 78.2}, "at 600 K": {"pure": 129, "with_defects": 60.6}, "with boundaries that limit free paths to 20 nm, at 300 K": {"pure": 36.8, "with_defects": 24.2}, "with boundaries that limit free paths to 100 nm, at 300 K": {"pure": 103, "with_defects": 43.3}, "with boundaries that limit free paths to 1000 nm, at 300 K": {"pure": 227, "with_defects": 61.7}}, "below_which_half_of_the_heat_is_carried_by_relaxation_times_at_300_K": {"frequency_THz": {"pure": 5.4}, "free_path_nm": {"pure": 280}}, "mean_scattering_rates_of_phonons_at_300_K_per_ns": {"2 THz": {"by_the_defects": 7.5, "by_their_mass_alone": 0.0025, "by_their_bonds_alone": 7.0, "in_the_pure_crystal": 3.2}, "3 THz": {"by_the_defects": 260, "by_their_mass_alone": 0.014, "by_their_bonds_alone": 210, "in_the_pure_crystal": 7.0}, "4 THz": {"by_the_defects": 82, "by_their_mass_alone": 0.047, "by_their_bonds_alone": 97, "in_the_pure_crystal": 13}, "6 THz": {"by_the_defects": 170, "by_their_mass_alone": 0.37, "by_their_bonds_alone": 160, "in_the_pure_crystal": 32}, "8 THz": {"by_the_defects": 200, "by_their_mass_alone": 2.5, "by_their_bonds_alone": 190, "in_the_pure_crystal": 63}, "12 THz": {"by_the_defects": 190, "by_their_mass_alone": 2.9, "by_their_bonds_alone": 180, "in_the_pure_crystal": 150}}}, "lowest_resonance": {"frequency_THz": 3.2}, "the_guest's_neighbours": [{"to": "2 N", "distance_Å": 1.84, "stretching_constant_eV_per_Å2": 8.8}, {"to": "1 N", "distance_Å": 2.64, "stretching_constant_eV_per_Å2": 1.6}, {"to": "1 N", "distance_Å": 2.86, "stretching_constant_eV_per_Å2": 2.4}], "Al's_neighbours_in_the_pure_crystal": [{"to": "3 N", "distance_Å": 1.89, "stretching_constant_eV_per_Å2": 9.0}, {"to": "1 N", "distance_Å": 1.9, "stretching_constant_eV_per_Å2": 8.2}], "principal_stiffnesses_against_moving_that_atom_alone_eV_per_Å2": {"P": [12.7, 13.4, 18.2], "Al in the pure crystal": [20.8, 23.0, 23.0]}}, "HSE06": {"mean_conductivity_at_300_K_without_free_carriers_W_per_m_K": {"pure": 334, "1e17 per cm³": 332, "1e18 per cm³": 316, "1e19 per cm³": 233, "1e20 per cm³": 92.4, "1e21 per cm³": 25.2}, "defects_per_cm3_that_lower_it_by": {"a tenth": 2e+18, "half": 2.8e+19}, "with_1e20_defects_per_cm3": {"fall_at_300_K_percent": 72, "added_thermal_resistivity_at_300_K_m_K_per_kW": 7.8, "conductivity_at_300_K_with_part_of_the_scattering_W_per_m_K": {"the change of mass alone": 329, "the change of the bonds alone": 93.4}, "other_conductivities_W_per_m_K": {"across c, at 300 K": {"pure": 342, "with_defects": 89.5}, "along c, at 300 K": {"pure": 320, "with_defects": 98.2}, "at 200 K": {"pure": 712, "with_defects": 118}, "at 400 K": {"pure": 216, "with_defects": 78.0}, "at 600 K": {"pure": 127, "with_defects": 60.4}, "with boundaries that limit free paths to 20 nm, at 300 K": {"pure": 36.8, "with_defects": 24.1}, "with boundaries that limit free paths to 100 nm, at 300 K": {"pure": 102, "with_defects": 43.1}, "with boundaries that limit free paths to 1000 nm, at 300 K": {"pure": 224, "with_defects": 61.4}}, "below_which_half_of_the_heat_is_carried_by_relaxation_times_at_300_K": {"frequency_THz": {"pure": 5.3}, "free_path_nm": {"pure": 280}}, "mean_scattering_rates_of_phonons_at_300_K_per_ns": {"2 THz": {"by_the_defects": 7.3, "by_their_mass_alone": 0.0026, "by_their_bonds_alone": 6.8, "in_the_pure_crystal": 3.3}, "3 THz": {"by_the_defects": 240, "by_their_mass_alone": 0.014, "by_their_bonds_alone": 200, "in_the_pure_crystal": 7.1}, "4 THz": {"by_the_defects": 86, "by_their_mass_alone": 0.049, "by_their_bonds_alone": 100, "in_the_pure_crystal": 14}, "6 THz": {"by_the_defects": 170, "by_their_mass_alone": 0.38, "by_their_bonds_alone": 170, "in_the_pure_crystal": 32}, "8 THz": {"by_the_defects": 200, "by_their_mass_alone": 2.4, "by_their_bonds_alone": 200, "in_the_pure_crystal": 65}, "12 THz": {"by_the_defects": 190, "by_their_mass_alone": 2.9, "by_their_bonds_alone": 180, "in_the_pure_crystal": 150}}}, "lowest_resonance": {"frequency_THz": 3.2}, "the_guest's_neighbours": [{"to": "2 N", "distance_Å": 1.82, "stretching_constant_eV_per_Å2": 10.5}, {"to": "1 N", "distance_Å": 2.64, "stretching_constant_eV_per_Å2": 1.6}, {"to": "1 N", "distance_Å": 2.86, "stretching_constant_eV_per_Å2": 2.4}], "Al's_neighbours_in_the_pure_crystal": [{"to": "3 N", "distance_Å": 1.89, "stretching_constant_eV_per_Å2": 8.8}, {"to": "1 N", "distance_Å": 1.9, "stretching_constant_eV_per_Å2": 7.9}], "principal_stiffnesses_against_moving_that_atom_alone_eV_per_Å2": {"P": [12.5, 15.0, 19.1], "Al in the pure crystal": [20.6, 22.8, 22.8]}}, "PBEsol": {"mean_conductivity_at_300_K_without_free_carriers_W_per_m_K": {"pure": 308, "1e17 per cm³": 306, "1e18 per cm³": 289, "1e19 per cm³": 211, "1e20 per cm³": 81.0, "1e21 per cm³": 21.0}, "defects_per_cm3_that_lower_it_by": {"a tenth": 1.8e+18, "half": 2.6e+19}, "with_1e20_defects_per_cm3": {"fall_at_300_K_percent": 74, "added_thermal_resistivity_at_300_K_m_K_per_kW": 9.1, "conductivity_at_300_K_with_part_of_the_scattering_W_per_m_K": {"the change of mass alone": 303, "the change of the bonds alone": 81.7}, "other_conductivities_W_per_m_K": {"across c, at 300 K": {"pure": 314, "with_defects": 77.9}, "along c, at 300 K": {"pure": 297, "with_defects": 87.2}, "at 200 K": {"pure": 644, "with_defects": 99.2}, "at 400 K": {"pure": 201, "with_defects": 69.4}, "at 600 K": {"pure": 118, "with_defects": 54.3}, "with boundaries that limit free paths to 20 nm, at 300 K": {"pure": 35.5, "with_defects": 23.3}, "with boundaries that limit free paths to 100 nm, at 300 K": {"pure": 97.6, "with_defects": 41.2}, "with boundaries that limit free paths to 1000 nm, at 300 K": {"pure": 211, "with_defects": 57.2}}, "below_which_half_of_the_heat_is_carried_by_relaxation_times_at_300_K": {"frequency_THz": {"pure": 5.2}, "free_path_nm": {"pure": 260}}, "mean_scattering_rates_of_phonons_at_300_K_per_ns": {"2 THz": {"by_the_defects": 20, "by_their_mass_alone": 0.003, "by_their_bonds_alone": 18, "in_the_pure_crystal": 3.7}, "3 THz": {"by_the_defects": 230, "by_their_mass_alone": 0.016, "by_their_bonds_alone": 270, "in_the_pure_crystal": 7.8}, "4 THz": {"by_the_defects": 63, "by_their_mass_alone": 0.057, "by_their_bonds_alone": 67, "in_the_pure_crystal": 15}, "6 THz": {"by_the_defects": 200, "by_their_mass_alone": 0.5, "by_their_bonds_alone": 190, "in_the_pure_crystal": 36}, "8 THz": {"by_the_defects": 200, "by_their_mass_alone": 2.2, "by_their_bonds_alone": 200, "in_the_pure_crystal": 70}, "12 THz": {"by_the_defects": 170, "by_their_mass_alone": 2.6, "by_their_bonds_alone": 170, "in_the_pure_crystal": 180}}}, "lowest_resonance": {"frequency_THz": 2.7}, "the_guest's_neighbours": [{"to": "2 N", "distance_Å": 1.84, "stretching_constant_eV_per_Å2": 9.0}, {"to": "1 N", "distance_Å": 2.62, "stretching_constant_eV_per_Å2": 1.3}, {"to": "1 N", "distance_Å": 2.84, "stretching_constant_eV_per_Å2": 2.0}], "Al's_neighbours_in_the_pure_crystal": [{"to": "3 N", "distance_Å": 1.89, "stretching_constant_eV_per_Å2": 8.8}, {"to": "1 N", "distance_Å": 1.9, "stretching_constant_eV_per_Å2": 7.9}], "principal_stiffnesses_against_moving_that_atom_alone_eV_per_Å2": {"P": [11.5, 12.9, 16.6], "Al in the pure crystal": [19.6, 21.8, 21.8]}}}, "agreement": "At 300 K, 1e20 of these defects per cm³ lower the mean conductivity by 73% in r²SCAN, 72% in HSE06 and 74% in PBEsol. So the methods agree closely on the added resistivity, whose largest value is 1.16 times the smallest. Beside that of the Al that it replaces, the guest's mean stiffness is 34% lower in r²SCAN, 30% lower in HSE06 and 35% lower in PBEsol. In every method the change of the bonds alone scatters more than that of mass. The lowest resonance is at 3.2 THz in r²SCAN, 3.2 THz in HSE06 and 2.7 THz in PBEsol.", "structure": {"host": {"cell_in_Å": {"r²SCAN": {"a": 3.105, "c": 4.976}, "HSE06": {"a": 3.104, "c": 4.975}, "PBEsol": {"a": 3.113, "c": 4.982}}, "sites_in_r²SCAN": [["Al", "2b", 0.3333, 0.6667, 0.0017], ["N", "2b", 0.3333, 0.6667, 0.3833]], "starting_structure": "a measured one from the Crystallography Open Database"}, "the_guest's_place_in_r²SCAN_as_fractions_of_the_cell": [0.546, 0.773, 0.031], "nearby_atoms_in_r²SCAN_in_Å_from_the_guest_with_x_along_a_and_y_in_the_plane_of_a_and_b": [["P", 0.0, 0.0, 0.0], ["N", 1.1, -1.19, -0.88], ["N", -0.48, 1.54, -0.88], ["Al", 2.52, -0.21, -0.1], ["Al", 1.07, 2.29, -0.1], ["N", -0.5, -0.29, 2.57], ["N", -2.35, -1.35, -0.9], ["Al", 1.08, -1.17, 2.46], ["Al", -0.47, 1.53, 2.46], ["Al", 1.01, -2.94, -0.17], ["Al", -2.04, 2.35, -0.17], ["Al", 1.03, -1.18, -2.74], ["Al", -0.51, 1.49, -2.73], ["N", 2.67, 1.54, -0.78], ["N", 2.63, -0.29, 1.81], ["N", 1.06, 2.43, 1.81], ["N", -0.53, -0.3, -3.3]]}, "notes": {"on all the methods": ["These values are for this defect alone, spread at random, with no clusters or precipitates. The higher concentrations may be far more than the crystal can dissolve.", "A charged defect comes with free carriers or with other defects that balance its charge, and their own scattering is left out, as is any heat that carriers conduct. For a shallow dopant, the free carriers can scatter more than the dopant does.", "The charge's pull on the ions is included only within the supercell. In 16 tests in r²SCAN, carrying it on to 11 Å by Coulomb's law typically raised the added resistivity by about 10% (from −4 to +21%), so it's probably a little low here, unless other charges screen that pull. The rates at the lowest frequencies typically rose by half, and at most nearly threefold, while some others fell. In 56 more tests it moved the lowest resonance by over 10% in about a tenth, and at most by a factor of two.", "In r²SCAN the guest has moved 0.6 Å off the site of the Al that it replaces, so it isn't a plain substitution.", "Spin–orbit coupling is left out.", "In r²SCAN, the added resistivity at 1e20 per cm³ changes by 2.2% without the finest mesh of wavevectors, by relaxation times, and by 8.1% if the second neighbours' own force constants come from the strain alone.", "The pure crystal's own force constants and scattering rates were calculated once beforehand, in 203 core-hours, which the runs below leave out.", "VASP prints its BRMIX warning once in a charged cell's first, rough run, since that starts from neutral atoms' density. That one is harmless."]}, "run_times": ["r²SCAN relaxation in VASP, 2 runs (72 to 192 atoms): 570 to 1,233 s each on 32 vCPUs (AMD EPYC).", "r²SCAN relaxation in VASP (72 atoms): 57 s on 16 vCPUs (Intel Xeon).", "r²SCAN force constants in VASP, 2 runs (72 atoms): 284 to 2,243 s each on 16 vCPUs (AMD EPYC).", "the change in the force constants, and the supercell's stability, 4 runs: 1 to 2 s each on 4 vCPUs (AMD EPYC, Intel Xeon).", "r²SCAN force constants in VASP, 5 runs (192 atoms): 1,384 to 2,004 s each on 32 vCPUs (AMD EPYC, Intel Xeon).", "the T-matrix, and the Boltzmann equation in phono3py, 3 runs: 188 to 245 s each on 16 vCPUs (Intel Xeon).", "the scattering's phase shifts, for any resonances, 3 runs: 59 to 107 s each on 16 vCPUs (AMD EPYC, Intel Xeon).", "HSE06 relaxation in VASP (72 atoms): 424 s on 16 vCPUs (AMD EPYC).", "HSE06 force constants in VASP, 2 runs (72 atoms): 2,085 to 2,162 s each on 16 vCPUs (AMD EPYC, Intel Xeon).", "PBEsol relaxation in VASP (72 atoms): 87 s on 16 vCPUs (Intel Xeon).", "PBEsol force constants in VASP (72 atoms): 665 s on 16 vCPUs (Intel Xeon)."]}